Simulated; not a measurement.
{"formula": "MnPS3", "space_group": "C2/m", "property": "relaxed structure and ground state", "method": {"name": "PBEsol", "program": "dft", "in_general": "The crystal is relaxed with density functional theory in a plane-wave PAW code, using PBEsol, a GGA functional, with spin. DFT starts from a learned potential's guess (PET-MAD or PET-OMat) where that lies near the starting structure, and from the starting structure too where the guess goes far. A few collinear magnetic orders are tried wherever a moment survives, and the relaxation keeps the starting symmetry unless such an order lowers it. All this is at 0 K, for perfectly ordered crystals, without zero-point energy, spin–orbit coupling, a Hubbard U or long-range dispersion forces."}, "structure": {"cell": {"a": 5.945, "b": 10.307, "c": 6.859, "beta": 106.57}, "sites": [["Mn", "4g", 0, 0.1673, 0], ["P", "4i", 0.4447, 0, 0.8331], ["S", "4i", 0.2475, 0, 0.2421], ["S", "8j", 0.2461, 0.334, 0.2426]], "relaxed_in": "PBEsol", "starting_structure": "a calculated one from the Materials Project", "before_relaxation": {"space_group": "C2/m", "cell": {"a": 6.076, "b": 10.515, "c": 7.053, "beta": 106.48}, "sites": [["Mn", "4g", 0, 0.1668, 0], ["P", "4i", 0.4462, 0, 0.8378], ["S", "4i", 0.2564, 0, 0.2391], ["S", "8j", 0.2405, 0.3387, 0.2391]]}}, "values": {"volume_Å3_per_atom": 20.14, "density_g_per_cm3": 3.0, "formation_energy_eV_per_atom": -0.376, "band_gap_eV": 0.92, "least_direct_gap_eV": 1.03, "magnetic_order": "antiferromagnetic", "net_spin_moment_μB_per_formula_unit": 0.0, "largest_atomic_spin_moment_μB": 4.05}, "notes_on_the_results": {"notes": ["Relaxed MnPS₃: space group C2/m, 10 atoms in the primitive cell, 20.14 Å³ per atom, 3.00 g/cm³", "Neighbours: Mn has 6 S (2 at 2.54 and 4 at 2.55 Å) [MnS₆ octahedron, angles 85 to 95°]. P has 3 S at 2.04 Å and 1 P at 2.19 Å. S1 has 1 P at 2.04 Å and 2 Mn at 2.55 Å. S2 has 1 P at 2.04 Å and 2 Mn at 2.54 and 2.55 Å. The shortest Mn–Mn distance is 3.43 Å.", "The strongest bonds, judged by their lengths, form layers, and the shortest contact between those is P–S at 3.89 Å.", "Formation energy: −0.376 eV per atom, from α-Mn (space group I-43m, taken as ferrimagnetic, unlike the real metal), black P (space group Cmce; measured enthalpies usually start from red P or else from white P, which lies higher) and orthorhombic S₈ (space group Fddd).", "Magnetism: antiferromagnetic, with no net moment. Spins are opposed in all of the Mn–Mn pairs at 3.43 Å and in all at 3.45 Å. The spins form alternating (010) layers, 1.7 to 3.4 Å apart. The moments within atomic spheres, whose radii are about 0.4 of each atom's shortest bond and so grow with it, are Mn ±4.05 μB.", "This is the lowest state found from 12 collinear starts. On the structure relaxed from parallel spins, rougher runs with fewer k-points give the states these energies in meV per Mn, by the share of Mn–Mn pairs that are opposed: this order (all at 3.42 Å, all at 3.44 Å, 3/5 at 6.83 Å and all at 6.87 Å), −117; half at 3.42 Å, none at 3.44 Å, 2/5 at 6.83 Å and all at 6.87 Å, −71; half at 3.42 Å, none at 3.44 Å, 4/5 at 6.83 Å and all at 6.87 Å, −70; none at 3.42 Å, all at 3.44 Å, all at 6.83 Å and all at 6.87 Å, −69; parallel, 0. With each relaxed and with the full k-points, this state lies 117 meV per Mn below parallel spins. The list leaves out further states, from −69 up. In the list, the state at 0 is a metal.", "Band gap (PBEsol): 0.92 eV, indirect, from a point near k = (0.43, 0, −0.54) to a point near k = (0.64, 0, −0.35). The least direct gap is 1.03 eV, at a point near k = (0.56, 0, −0.58). Here k is in the reciprocal axes of the conventional cell."]}, "run_times": {"this_calculation": ["PBEsol single point, 6 runs (10 atoms, spin-polarised): from 8 s (45 k-points) to 19 s (192 k-points, light settings) on 4 vCPUs, summing to 86 s.", "PBEsol single point, 10 runs (20 atoms, spin-polarised, light settings): from 5 s (80 k-points) to 15 s (90 k-points) on 16 vCPUs, summing to 88 s.", "PBEsol relaxation, 5 runs (10 atoms, spin-polarised): from 11 s (200 k-points, 2 steps) to 40 s (192 k-points, 9 steps) on 16 vCPUs, summing to 2.2 min.", "PBEsol single point with band energies, 2 runs (10 atoms, 200 k-points, spin-polarised): 9 s (bands at 53 k-points) and 33 s (bands at 198 k-points) on 16 vCPUs.", "PBEsol single point with band energies, 2 runs (10 atoms, 200 k-points, spin-polarised): 32 s (bands at 10 k-points) and 50 s (bands at 20 k-points) on 4 vCPUs (Intel Xeon).", "Together these used 81 vCPU-minutes."]}}